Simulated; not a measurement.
{"series": "recombinative desorption, as the site's atoms change (reaction: I* + H* → HI(g); crystal: Ge; face: (110); cover of the other sites: H; site: two top atoms that face each other across a trough)", "what_changes": "the site's atoms", "about": "These values are gathered from the members' own records, and the series may have further members that aren't given here. A pair of members is compared in the methods that have both. The methods disagree on it if two put it in opposite orders, each by more than any stated margin, and it's otherwise too close to tell if one is within that margin. Signs are counted likewise. A percentage is null where the mean size is within the margin. Agreement between methods doesn't show that they're right.", "quantities": [{"quantity": "the largest rise on the whole way from the reactants to the products, any desorption included, in eV", "methods_and_checks": [{"for": ["at two top atoms that face each other across a trough (Ge–I and Ge–H)"], "about": "Plane-wave PAW DFT on slabs in the DFT code, with no zero-point terms. A learned potential proposed the structures, r²SCAN+rVV10 converged them, and any other method is a single point on those. This sort of step missed our check against measurements. Against 6 measured barriers to the desorption of H₂ from Si, Ge and diamond, and of HCl and HBr from Ge, with zero-point terms added and the lowest of our mechanisms for each, r²SCAN+rVV10 was off by 0.33 eV on average (15% of their mean size), and too high in 4. On the same structures the error was 0.34 eV (15%) in HSE06-D3(BJ), 0.43 eV (19%) in rev-vdW-DF2, 0.49 eV (21%) in RPBE. Of 8 differences over 0.3 eV between those cases, r²SCAN+rVV10 had the right sign in 8, and was off by 0.63 eV (39%) on average. Most of the references rest on desorption peaks with an assumed prefactor, and are uncertain by about 15%. The largest misses, on diamond, are each for one mechanism. RPBE has no dispersion term, so can put a state that dispersion binds, as it does a large adsorbed molecule, far too high. The methods' agreement is therefore also counted without it."}, {"for": ["at two top atoms that face each other across a trough (Ge–I and Sn–H)"], "about": "Plane-wave PAW DFT on slabs in the DFT code, with no zero-point terms. A learned potential proposed the structures, r²SCAN+rVV10 converged them, and any other method is a single point on those. This sort of step missed our check against measurements. Against 6 measured barriers to the desorption of H₂ from Si, Ge and diamond, and of HCl and HBr from Ge, with zero-point terms added and the lowest of our mechanisms for each, r²SCAN+rVV10 was off by 0.33 eV on average (15% of their mean size), and too high in 4. On the same structures the error was 0.34 eV (15%) in HSE06-D3(BJ), 0.43 eV (19%) in rev-vdW-DF2, 0.49 eV (21%) in RPBE. Of 8 differences over 0.3 eV between those cases, r²SCAN+rVV10 had the right sign in 8, and was off by 0.63 eV (39%) on average. Most of the references rest on desorption peaks with an assumed prefactor, and are uncertain by about 15%. The largest misses, on diamond, are each for one mechanism. RPBE has no dispersion term, so can put a state that dispersion binds, as it does a large adsorbed molecule, far too high. The methods' agreement is therefore also counted without it. A value “on a cluster” is a hybrid's on the slab, corrected to the named method on a cluster that is cut from it, and so isn't independent of that hybrid's."}], "members": [{"member": "at two top atoms that face each other across a trough (Ge–I and Ge–H)", "note": "No saddle was found.", "r²SCAN+rVV10": 2.66, "HSE06-D3(BJ)": 2.85, "rev-vdW-DF2": 2.41, "RPBE": 1.92}, {"member": "at two top atoms that face each other across a trough (Ge–I and Sn–H)", "note": "No saddle was found.", "r²SCAN+rVV10": 2.32, "HSE06-D3(BJ)": 2.52, "rev-vdW-DF2": 1.84, "RPBE": 1.38, "ωB97M-V on a cluster": 2.83}], "agreement": {"margin": 0.03, "all methods but RPBE and ωB97M-V on a cluster": {"on_each_member's_sign": {"agree": 2, "disagree": 0}, "on_each_pair's_order": {"agree": 1, "disagree": 0}}, "all methods": {"on_each_member's_sign": {"agree": 2, "disagree": 0}, "on_each_pair's_order": {"agree": 1, "disagree": 0}}, "HSE06-D3(BJ) against r²SCAN+rVV10": {"on_each_member's_sign": {"agree": 2, "disagree": 0}, "on_each_pair's_order": {"agree": 1, "disagree": 0}, "mean_difference": 0.195, "mean_absolute_difference_as_percent_of_the_mean_size": 7.8, "mean_absolute_difference_in_changes_between_members_as_percent_of_their_mean_size": 2.9}, "rev-vdW-DF2 against r²SCAN+rVV10": {"on_each_member's_sign": {"agree": 2, "disagree": 0}, "on_each_pair's_order": {"agree": 1, "disagree": 0}, "mean_difference": -0.365, "mean_absolute_difference_as_percent_of_the_mean_size": 14.7, "mean_absolute_difference_in_changes_between_members_as_percent_of_their_mean_size": 67.6}, "RPBE against r²SCAN+rVV10": {"on_each_member's_sign": {"agree": 2, "disagree": 0}, "on_each_pair's_order": {"agree": 1, "disagree": 0}, "mean_difference": -0.84, "mean_absolute_difference_as_percent_of_the_mean_size": 33.7, "mean_absolute_difference_in_changes_between_members_as_percent_of_their_mean_size": 58.8}}}, {"quantity": "the reaction energy, in eV", "methods_and_checks": [{"for": ["at two top atoms that face each other across a trough (Ge–I and Ge–H)"], "about": "Plane-wave PAW DFT on slabs in the DFT code, with no zero-point terms. A learned potential proposed the structures, r²SCAN+rVV10 converged them, and any other method is a single point on those. This sort of step missed our check against measurements. Against 6 measured barriers to the desorption of H₂ from Si, Ge and diamond, and of HCl and HBr from Ge, with zero-point terms added and the lowest of our mechanisms for each, r²SCAN+rVV10 was off by 0.33 eV on average (15% of their mean size), and too high in 4. On the same structures the error was 0.34 eV (15%) in HSE06-D3(BJ), 0.43 eV (19%) in rev-vdW-DF2, 0.49 eV (21%) in RPBE. Of 8 differences over 0.3 eV between those cases, r²SCAN+rVV10 had the right sign in 8, and was off by 0.63 eV (39%) on average. Most of the references rest on desorption peaks with an assumed prefactor, and are uncertain by about 15%. The largest misses, on diamond, are each for one mechanism. RPBE has no dispersion term, so can put a state that dispersion binds, as it does a large adsorbed molecule, far too high. The methods' agreement is therefore also counted without it."}, {"for": ["at two top atoms that face each other across a trough (Ge–I and Sn–H)"], "about": "Plane-wave PAW DFT on slabs in the DFT code, with no zero-point terms. A learned potential proposed the structures, r²SCAN+rVV10 converged them, and any other method is a single point on those. This sort of step missed our check against measurements. Against 6 measured barriers to the desorption of H₂ from Si, Ge and diamond, and of HCl and HBr from Ge, with zero-point terms added and the lowest of our mechanisms for each, r²SCAN+rVV10 was off by 0.33 eV on average (15% of their mean size), and too high in 4. On the same structures the error was 0.34 eV (15%) in HSE06-D3(BJ), 0.43 eV (19%) in rev-vdW-DF2, 0.49 eV (21%) in RPBE. Of 8 differences over 0.3 eV between those cases, r²SCAN+rVV10 had the right sign in 8, and was off by 0.63 eV (39%) on average. Most of the references rest on desorption peaks with an assumed prefactor, and are uncertain by about 15%. The largest misses, on diamond, are each for one mechanism. RPBE has no dispersion term, so can put a state that dispersion binds, as it does a large adsorbed molecule, far too high. The methods' agreement is therefore also counted without it. A value “on a cluster” is a hybrid's on the slab, corrected to the named method on a cluster that is cut from it, and so isn't independent of that hybrid's."}], "members": [{"member": "at two top atoms that face each other across a trough (Ge–I and Ge–H)", "r²SCAN+rVV10": 2.66, "HSE06-D3(BJ)": 2.85, "rev-vdW-DF2": 2.41, "RPBE": 1.92}, {"member": "at two top atoms that face each other across a trough (Ge–I and Sn–H)", "r²SCAN+rVV10": 2.32, "HSE06-D3(BJ)": 2.52, "rev-vdW-DF2": 1.84, "RPBE": 1.38, "ωB97M-V on a cluster": 2.83}], "agreement": {"margin": 0.03, "all methods but RPBE and ωB97M-V on a cluster": {"on_each_member's_sign": {"agree": 2, "disagree": 0}, "on_each_pair's_order": {"agree": 1, "disagree": 0}}, "all methods": {"on_each_member's_sign": {"agree": 2, "disagree": 0}, "on_each_pair's_order": {"agree": 1, "disagree": 0}}, "HSE06-D3(BJ) against r²SCAN+rVV10": {"on_each_member's_sign": {"agree": 2, "disagree": 0}, "on_each_pair's_order": {"agree": 1, "disagree": 0}, "mean_difference": 0.195, "mean_absolute_difference_as_percent_of_the_mean_size": 7.8, "mean_absolute_difference_in_changes_between_members_as_percent_of_their_mean_size": 2.9}, "rev-vdW-DF2 against r²SCAN+rVV10": {"on_each_member's_sign": {"agree": 2, "disagree": 0}, "on_each_pair's_order": {"agree": 1, "disagree": 0}, "mean_difference": -0.365, "mean_absolute_difference_as_percent_of_the_mean_size": 14.7, "mean_absolute_difference_in_changes_between_members_as_percent_of_their_mean_size": 67.6}, "RPBE against r²SCAN+rVV10": {"on_each_member's_sign": {"agree": 2, "disagree": 0}, "on_each_pair's_order": {"agree": 1, "disagree": 0}, "mean_difference": -0.84, "mean_absolute_difference_as_percent_of_the_mean_size": 33.7, "mean_absolute_difference_in_changes_between_members_as_percent_of_their_mean_size": 58.8}}}]}